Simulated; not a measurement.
{"material": "amorphous Mg₀.₈Ga₀.₂O₁.₁ on monolayer WSe₂", "family": "amorphous insulators on monolayer channels", "design": {"channel": "WSe2", "host": "Mg", "guest": "Ga", "share": 0.2, "nitrogen": 0}, "what": "one periodic stack of amorphous Mg₀.₈Ga₀.₂O₁.₁ and monolayer WSe₂, with two interfaces", "formula": "Ga14Mg56W12H8O81Se24", "method": "A stack is periodic, with one perfect trigonal prismatic sheet of 12 formula units between the two faces of a film of the insulator. The film was melted and quenched alone by the learned potential PET-MAD, with every mass set to 25 u, and four hydrogens on each face, which extra anions balance (two H₂O in an oxide). Restraints kept it within 21 Å, the anions apart, and each hydrogen on an anion near its face. That potential, with D3's dispersion, laid the sheet on the film and set the stack's height. Then r²SCAN+rVV10 relaxed its atoms for up to about eight steps at Γ, and r²SCAN at one other k-point lined up the sheet and the film's middle by the potentials at their atoms. The insulator's edges are medians over 6 cells of the glass alone, which PET-MAD quenched and r²SCAN relaxed. They are from PBE0 with 1/ε∞ of exact exchange, in one snapshot of PET-MAD's zero-point and 300 K vibrations. The sheet is cut from the 2H crystal, as r²SCAN+rVV10 relaxes that. Its edges are the free sheet's in HSE06, each moved as spin–orbit coupling moves r²SCAN's. The code is our DFT code, but for the crystal, the spin–orbit shifts and the glass's ε∞, which are VASP's.", "check_against_measurements": {"summary": "This method failed its check, against 20 barriers for holes by photoemission on MoS₂ and WS₂ of one or more layers. A change of insulator was 1.31 eV off (root mean square), where 0.5 was allowed and predicting no change gives 1.28. The values were 1.0 eV off, and the worst, one each of TiO₂ and ZnO, 2.5 eV. Three changes of channel on silica were 0.95 eV off, against 0.57. Six conduction edges by internal photoemission were from 0.4 eV too low to 1.4 eV too high. These figures are from before hydrogen was tethered to the anions in the melt. The channel's gap, which the barrier for electrons subtracts, is unchecked, as are the density, the permittivity and the bonds.", "properties": {}}, "caveats": ["The barriers rest on the dipoles of the film's faces, which the potential and the assumed amount of hydrogen set, and the standard errors leave that out. The potential feels no long-range field, and nothing keeps a film unpolarised. So a stack's barriers are for the film's middle, between faces whose own can differ by 2 eV. An insulator that is grown on a sheet may meet it quite differently, and its screening of the sheet's gap isn't included.", "A stack has a gap if r²SCAN gives it over 0.3 eV at its one k-point. The others are averaged in, and the mean is unsound if they are the majority.", "By our own rule, a cell is partly crystallised if its cations' strongest Bragg peak is over half a perfect crystal's. Glassy ones have 0.15 to 0.4 of it, and some lie between.", "The hybrid's gaps of these glasses can miss those of real films by about 2 eV either way. Silica's is 9.9 eV against a measured 8.9 (Afanas'ev and Stesmans, 2000).", "The quick quench leaves defects in some films, such as molecules of water, or silicon with under four anions."], "this_stack": {"electron_barrier_ev": 1.539, "hole_barrier_ev": 2.036, "r2scan_gap_at_one_k_point_ev": 1.895}, "mean_of_all_stacks": {"electron_barrier_ev": 1.534, "hole_barrier_ev": 2.04, "percent_with_a_gap": 100.0}, "partly_crystallised": false, "strongest_bragg_peak_of_the_cations": 0.305, "closest_pair_across_without_hydrogen": {"atoms": "Se–O", "angstrom": 2.89}, "hydrogens_on_no_anion": 0, "oxygens_with_two_or_more_hydrogens": 0, "quench_ps": 14.7, "structure_from_learned_potential": {"lattice_angstrom": [[11.424, 0.0, 0.0], [-5.712, 9.894, 0.0], [0.0, 0.0, 26.484]], "sites_fractional": [["W", 0.1413, 0.6481, 0.0625], ["Se", 0.8071, 0.3127, 0.9992], ["Se", 0.8049, 0.3106, 0.122], ["W", 0.3079, 0.9801, 0.0631], ["Se", 0.9752, 0.6481, 0.9994], ["Se", 0.9739, 0.646, 0.1253], ["W", 0.141, 0.1469, 0.0634], ["Se", 0.8082, 0.814, 0.0004], ["Se", 0.8082, 0.8137, 0.1262], ["W", 0.308, 0.4805, 0.0627], ["Se", 0.9738, 0.1455, 0.0005], ["Se", 0.9743, 0.1478, 0.1259], ["W", 0.4745, 0.8139, 0.0629], ["Se", 0.1421, 0.4808, 0.9996], ["Se", 0.1395, 0.4804, 0.1246], ["W", 0.4746, 0.3136, 0.063], ["Se", 0.1413, 0.9805, 0.0006], ["Se", 0.141, 0.9799, 0.1262], ["W", 0.6419, 0.6473, 0.0631], ["Se", 0.3076, 0.3132, 0.0005], ["Se", 0.3079, 0.3142, 0.1256], ["W", 0.8072, 0.9798, 0.0634], ["Se", 0.4751, 0.647, 0.0002], ["Se", 0.4745, 0.647, 0.1254], ["W", 0.6379, 0.1437, 0.0618], ["Se", 0.3087, 0.8144, 1.0], ["Se", 0.3074, 0.8132, 0.1259], ["W", 0.8078, 0.4814, 0.0618], ["Se", 0.4727, 0.1465, 0.9996], ["Se", 0.4746, 0.1467, 0.1257], ["W", 0.9744, 0.8135, 0.0631], ["Se", 0.6401, 0.4803, 0.9998], ["Se", 0.6425, 0.4805, 0.1255], ["W", 0.9749, 0.313, 0.0619], ["Se", 0.6413, 0.9785, 0.9997], ["Se", 0.6403, 0.9803, 0.1259], ["Mg", 0.6274, 0.2016, 0.3258], ["O", 0.4595, 0.9336, 0.4879], ["O", 0.0714, 0.8187, 0.341], ["O", 0.6043, 0.0043, 0.3189], ["O", 0.9901, 0.9895, 0.4815], ["Mg", 0.2841, 0.62, 0.608], ["O", 0.7779, 0.3235, 0.4709], ["O", 0.703, 0.844, 0.7855], ["Mg", 0.838, 0.5224, 0.2719], ["O", 0.1023, 0.2743, 0.6156], ["O", 0.5485, 0.5862, 0.3284], ["O", 0.7265, 0.3825, 0.789], ["Mg", 0.9634, 0.9374, 0.5541], ["Mg", 0.8049, 0.7358, 0.4828], ["O", 0.3331, 0.8333, 0.3947], ["O", 0.4422, 0.756, 0.5713], ["Mg", 0.2911, 0.1881, 0.6931], ["O", 0.1513, 0.3287, 0.8155], ["Mg", 0.0463, 0.7237, 0.5365], ["O", 0.0133, 0.2429, 0.2969], ["Ga", 0.1664, 0.3934, 0.6725], ["Mg", 0.1709, 0.4998, 0.7921], ["O", 0.2482, 0.4839, 0.5403], ["O", 0.4604, 0.9677, 0.7332], ["Mg", 0.3576, 0.0442, 0.7592], ["O", 0.6684, 0.3761, 0.2965], ["O", 0.5876, 0.4714, 0.6933], ["Mg", 0.851, 0.4052, 0.648], ["O", 0.8653, 0.1821, 0.8588], ["O", 0.6588, 0.6909, 0.6257], ["O", 0.9714, 0.0482, 0.8043], ["Mg", 0.5689, 0.3431, 0.6364], ["O", 0.7515, 0.4914, 0.6102], ["O", 0.3757, 0.273, 0.2547], ["Mg", 0.6937, 0.7318, 0.2878], ["Ga", 0.4617, 0.2952, 0.5293], ["O", 0.0491, 0.7234, 0.4579], ["O", 0.762, 0.0663, 0.4771], ["Mg", 0.3132, 0.0744, 0.2697], ["O", 0.2771, 0.367, 0.3346], ["O", 0.2328, 0.873, 0.5413], ["Mg", 0.2847, 0.6318, 0.3904], ["O", 0.5084, 0.3653, 0.3925], ["O", 0.5371, 0.7434, 0.2508], ["O", 0.584, 0.2536, 0.5612], ["Mg", 0.7837, 0.1948, 0.4211], ["O", 0.3711, 0.2437, 0.6277], ["O", 0.9165, 0.5663, 0.6991], ["Mg", 0.3535, 0.3922, 0.4013], ["Mg", 0.4097, 0.7689, 0.7278], ["Mg", 0.2933, 0.3491, 0.584], ["O", 0.836, 0.9172, 0.3158], ["Ga", 0.4391, 0.1757, 0.4053], ["O", 0.2806, 0.7316, 0.6728], ["O", 0.6553, 0.2338, 0.6676], ["O", 0.0888, 0.4965, 0.6286], ["Mg", 0.831, 0.2965, 0.8089], ["Ga", 0.0293, 0.1873, 0.8549], ["O", 0.535, 0.6924, 0.7162], ["Mg", 0.0973, 0.5937, 0.6889], ["O", 0.4185, 0.0128, 0.6108], ["O", 0.818, 0.2658, 0.352], ["Ga", 0.9807, 0.881, 0.295], ["Ga", 0.5145, 0.5727, 0.666], ["O", 0.2206, 0.9851, 0.7051], ["O", 0.1804, 0.2616, 0.4343], ["Mg", 0.8232, 0.1393, 0.5466], ["Mg", 0.9462, 0.7191, 0.3949], ["Mg", 0.4486, 0.8456, 0.2825], ["O", 0.2696, 0.0313, 0.4256], ["Mg", 0.5799, 0.6617, 0.3996], ["O", 0.0871, 0.4361, 0.7253], ["Mg", 0.7824, 0.6158, 0.6694], ["O", 0.0023, 0.2633, 0.5083], ["O", 0.1268, 0.0422, 0.2755], ["Mg", 0.3359, 0.9195, 0.6724], ["Mg", 0.6966, 0.6055, 0.5645], ["O", 0.9105, 0.4357, 0.2243], ["Ga", 0.5218, 0.9409, 0.3838], ["Ga", 0.7176, 0.8444, 0.7094], ["Ga", 0.6198, 0.1459, 0.6062], ["Ga", 0.952, 0.1224, 0.4646], ["O", 0.8482, 0.7871, 0.7121], ["Mg", 0.1682, 0.7201, 0.3038], ["O", 0.7524, 0.535, 0.4933], ["O", 0.6408, 0.7386, 0.5091], ["Mg", 0.7882, 0.0319, 0.8092], ["Ga", 0.9891, 0.0972, 0.6301], ["Mg", 0.8865, 0.5518, 0.7731], ["Mg", 0.8352, 0.1034, 0.3195], ["O", 0.3418, 0.4982, 0.6417], ["Mg", 0.2629, 0.9454, 0.3577], ["Mg", 0.0924, 0.2817, 0.3685], ["O", 0.6261, 0.0213, 0.565], ["Mg", 0.6679, 0.4062, 0.437], ["O", 0.3135, 0.6705, 0.3175], ["Mg", 0.0101, 0.1955, 0.747], ["O", 0.9122, 0.1157, 0.3952], ["Ga", 0.9177, 0.5301, 0.4685], ["Mg", 0.1836, 0.2446, 0.275], ["Mg", 0.3011, 0.3239, 0.7835], ["O", 0.8527, 0.7093, 0.2707], ["O", 0.0826, 0.9971, 0.6143], ["O", 0.9205, 0.7176, 0.8102], ["O", 0.3917, 0.2237, 0.7609], ["O", 0.389, 0.5642, 0.4345], ["O", 0.2759, 0.1848, 0.5332], ["Mg", 0.4439, 0.5991, 0.5194], ["Mg", 0.6485, 0.864, 0.6007], ["O", 0.8616, 0.5178, 0.4], ["Mg", 0.0385, 0.4055, 0.2626], ["O", 0.5049, 0.2425, 0.4708], ["O", 0.6642, 0.9421, 0.6718], ["O", 0.8937, 0.7511, 0.5491], ["Mg", 0.5222, 0.6667, 0.7895], ["O", 0.8294, 0.2839, 0.5888], ["O", 0.6104, 0.852, 0.4066], ["Mg", 0.0323, 0.925, 0.6846], ["Mg", 0.8861, 0.8565, 0.7856], ["O", 0.9877, 0.5272, 0.531], ["O", 0.206, 0.2869, 0.7174], ["O", 0.0965, 0.4554, 0.4031], ["Mg", 0.3727, 0.5465, 0.295], ["O", 0.8106, 0.1618, 0.7572], ["Mg", 0.0421, 0.3966, 0.5652], ["Mg", 0.6564, 0.0879, 0.7113], ["Mg", 0.5943, 0.1368, 0.4902], ["O", 0.491, 0.4604, 0.5502], ["Ga", 0.4112, 0.8979, 0.5565], ["O", 0.3486, 0.657, 0.7889], ["O", 0.0009, 0.4946, 0.8162], ["O", 0.306, 0.8981, 0.2796], ["O", 0.4161, 0.1308, 0.336], ["Mg", 0.1691, 0.4073, 0.4728], ["O", 0.7875, 0.7417, 0.4099], ["O", 0.9599, 0.051, 0.6958], ["O", 0.5802, 0.1173, 0.4082], ["Mg", 0.2724, 0.0624, 0.5885], ["O", 0.1363, 0.1704, 0.9013], ["Mg", 0.1879, 0.1111, 0.4681], ["Mg", 0.5746, 0.3811, 0.7596], ["O", 0.4945, 0.482, 0.8043], ["O", 0.8542, 0.0073, 0.5834], ["Mg", 0.2652, 0.8733, 0.463], ["Mg", 0.8084, 0.9136, 0.3892], ["Mg", 0.6086, 0.8826, 0.4833], ["O", 0.0138, 0.539, 0.307], ["Mg", 0.5126, 0.3882, 0.3168], ["Ga", 0.9486, 0.4418, 0.365], ["O", 0.2257, 0.4365, 0.2408], ["Mg", 0.78, 0.4041, 0.5467], ["H", 0.2471, 0.4597, 0.2058], ["H", 0.4131, 0.3099, 0.2221], ["H", 0.5377, 0.74, 0.2144], ["H", 0.8525, 0.3782, 0.1981], ["H", 0.0046, 0.5222, 0.8508], ["H", 0.9415, 0.7169, 0.8452], ["H", 0.5139, 0.4687, 0.8385], ["H", 0.0929, 0.0869, 0.9199]]}, "structure_after_r2scan": {"lattice_angstrom": [[11.424, 0.0, 0.0], [-5.712, 9.894, 0.0], [0.0, 0.0, 26.484]], "sites_fractional": [["W", 0.0696, 0.5978, 0.0652], ["Se", 0.7361, 0.2645, 0.0019], ["Se", 0.7349, 0.2629, 0.1271], ["W", 0.236, 0.9312, 0.0657], ["Se", 0.9033, 0.5983, 0.0021], ["Se", 0.9037, 0.5986, 0.1284], ["W", 0.0701, 0.0985, 0.0655], ["Se", 0.737, 0.7653, 0.0023], ["Se", 0.7372, 0.7653, 0.1285], ["W", 0.2371, 0.4313, 0.065], ["Se", 0.9037, 0.0979, 0.002], ["Se", 0.9033, 0.0986, 0.1287], ["W", 0.4031, 0.7651, 0.0651], ["Se", 0.0702, 0.4311, 0.0018], ["Se", 0.0699, 0.431, 0.1275], ["W", 0.4033, 0.2651, 0.066], ["Se", 0.07, 0.9318, 0.0025], ["Se", 0.0693, 0.9312, 0.1288], ["W", 0.5705, 0.5984, 0.0653], ["Se", 0.2378, 0.2651, 0.0026], ["Se", 0.236, 0.2647, 0.1288], ["W", 0.7369, 0.9321, 0.0654], ["Se", 0.4037, 0.5983, 0.0021], ["Se", 0.4039, 0.5989, 0.1278], ["W", 0.5684, 0.0971, 0.0649], ["Se", 0.2364, 0.7651, 0.0023], ["Se", 0.236, 0.7639, 0.1286], ["W", 0.737, 0.432, 0.0653], ["Se", 0.4019, 0.0983, 0.0025], ["Se", 0.4027, 0.0974, 0.1289], ["W", 0.9035, 0.7648, 0.0654], ["Se", 0.5695, 0.4311, 0.0025], ["Se", 0.5711, 0.4325, 0.1288], ["W", 0.9032, 0.2641, 0.0649], ["Se", 0.57, 0.9313, 0.002], ["Se", 0.5695, 0.9316, 0.1283], ["Mg", 0.6407, 0.2101, 0.3244], ["O", 0.4765, 0.9447, 0.4871], ["O", 0.0859, 0.8272, 0.3391], ["O", 0.619, 0.0136, 0.3178], ["O", 0.0072, 0.0021, 0.4806], ["Mg", 0.2999, 0.6325, 0.6099], ["O", 0.7961, 0.3357, 0.4692], ["O", 0.7241, 0.8615, 0.7858], ["Mg", 0.8492, 0.529, 0.2693], ["O", 0.1197, 0.2845, 0.6174], ["O", 0.5618, 0.5957, 0.3264], ["O", 0.7489, 0.4052, 0.7894], ["Mg", 0.9801, 0.9488, 0.5529], ["Mg", 0.8175, 0.7442, 0.482], ["O", 0.3493, 0.8441, 0.3932], ["O", 0.4578, 0.7671, 0.5725], ["Mg", 0.3081, 0.2001, 0.6942], ["O", 0.1865, 0.3533, 0.8247], ["Mg", 0.0623, 0.7342, 0.5346], ["O", 0.027, 0.25, 0.2943], ["Ga", 0.1843, 0.4041, 0.674], ["Mg", 0.1941, 0.5147, 0.7948], ["O", 0.2662, 0.4947, 0.5412], ["O", 0.4777, 0.9815, 0.7336], ["Mg", 0.3731, 0.0554, 0.7602], ["O", 0.679, 0.3816, 0.2929], ["O", 0.6048, 0.4833, 0.6933], ["Mg", 0.8711, 0.4185, 0.6473], ["O", 0.8843, 0.2041, 0.8574], ["O", 0.677, 0.7049, 0.626], ["O", 0.991, 0.0698, 0.8032], ["Mg", 0.586, 0.3554, 0.636], ["O", 0.7702, 0.504, 0.6103], ["O", 0.39, 0.2808, 0.2525], ["Mg", 0.7086, 0.7416, 0.2862], ["Ga", 0.4806, 0.3088, 0.5285], ["O", 0.0675, 0.732, 0.4561], ["O", 0.7797, 0.079, 0.4758], ["Mg", 0.3279, 0.0824, 0.2686], ["O", 0.2913, 0.3728, 0.3326], ["O", 0.2494, 0.8825, 0.5408], ["Mg", 0.2981, 0.6421, 0.3888], ["O", 0.5239, 0.3746, 0.3905], ["O", 0.5557, 0.7573, 0.2489], ["O", 0.6015, 0.2665, 0.5607], ["Mg", 0.8012, 0.2073, 0.4194], ["O", 0.3874, 0.255, 0.6289], ["O", 0.9362, 0.5796, 0.6995], ["Mg", 0.3675, 0.3999, 0.3996], ["Mg", 0.4297, 0.7837, 0.7282], ["Mg", 0.3103, 0.3595, 0.585], ["O", 0.8521, 0.9255, 0.3149], ["Ga", 0.4554, 0.1852, 0.4046], ["O", 0.2977, 0.7438, 0.6738], ["O", 0.6721, 0.2458, 0.6669], ["O", 0.104, 0.5056, 0.6303], ["Mg", 0.8528, 0.3174, 0.8065], ["Ga", 0.047, 0.2053, 0.8551], ["O", 0.5555, 0.7071, 0.7166], ["Mg", 0.1158, 0.6034, 0.6911], ["O", 0.4354, 0.0245, 0.6106], ["O", 0.8324, 0.276, 0.3495], ["Ga", 0.995, 0.889, 0.293], ["Ga", 0.5331, 0.5865, 0.6666], ["O", 0.2366, 0.9969, 0.7058], ["O", 0.195, 0.2712, 0.4333], ["Mg", 0.8407, 0.1512, 0.5457], ["Mg", 0.9618, 0.7289, 0.3941], ["Mg", 0.4639, 0.8547, 0.2817], ["O", 0.2859, 0.0419, 0.4252], ["Mg", 0.5932, 0.6713, 0.3978], ["O", 0.1068, 0.446, 0.7281], ["Mg", 0.7998, 0.6261, 0.6701], ["O", 0.0212, 0.2762, 0.5078], ["O", 0.1407, 0.0497, 0.2725], ["Mg", 0.3529, 0.9321, 0.6725], ["Mg", 0.7162, 0.6185, 0.5654], ["O", 0.907, 0.4246, 0.2209], ["Ga", 0.5379, 0.9518, 0.383], ["Ga", 0.7384, 0.8594, 0.7084], ["Ga", 0.6373, 0.1586, 0.6053], ["Ga", 0.9712, 0.1364, 0.4633], ["O", 0.8649, 0.7961, 0.713], ["Mg", 0.1823, 0.7295, 0.301], ["O", 0.7698, 0.546, 0.492], ["O", 0.6561, 0.7506, 0.5087], ["Mg", 0.8047, 0.0496, 0.8093], ["Ga", 0.0052, 0.1065, 0.6296], ["Mg", 0.9086, 0.5743, 0.7736], ["Mg", 0.8495, 0.1115, 0.318], ["O", 0.3587, 0.5101, 0.6434], ["Mg", 0.2763, 0.9542, 0.3576], ["Mg", 0.1069, 0.2921, 0.3665], ["O", 0.6429, 0.0334, 0.5641], ["Mg", 0.6848, 0.4185, 0.4355], ["O", 0.327, 0.6791, 0.3158], ["Mg", 0.0193, 0.2018, 0.7442], ["O", 0.9285, 0.1275, 0.3936], ["Ga", 0.935, 0.5383, 0.4669], ["Mg", 0.197, 0.2515, 0.2726], ["Mg", 0.3192, 0.337, 0.7847], ["O", 0.8671, 0.718, 0.2672], ["O", 0.0991, 0.0079, 0.614], ["O", 0.9554, 0.7462, 0.8094], ["O", 0.4101, 0.2362, 0.7622], ["O", 0.4008, 0.5719, 0.4318], ["O", 0.2947, 0.1981, 0.5331], ["Mg", 0.4628, 0.6138, 0.5234], ["Mg", 0.6653, 0.8776, 0.6006], ["O", 0.8775, 0.5283, 0.3976], ["Mg", 0.047, 0.4097, 0.2595], ["O", 0.5226, 0.2551, 0.4698], ["O", 0.6801, 0.955, 0.6715], ["O", 0.9103, 0.7626, 0.5479], ["Mg", 0.5436, 0.6829, 0.7901], ["O", 0.8468, 0.2958, 0.5879], ["O", 0.6268, 0.8629, 0.4054], ["Mg", 0.0484, 0.933, 0.6839], ["Mg", 0.907, 0.8763, 0.7851], ["O", 0.0044, 0.5379, 0.5302], ["O", 0.2179, 0.2931, 0.7198], ["O", 0.1102, 0.4656, 0.3996], ["Mg", 0.3833, 0.5527, 0.2941], ["O", 0.8271, 0.177, 0.7561], ["Mg", 0.0597, 0.409, 0.5653], ["Mg", 0.6721, 0.1007, 0.7105], ["Mg", 0.6119, 0.1486, 0.489], ["O", 0.5101, 0.4728, 0.5516], ["Ga", 0.4285, 0.9097, 0.5561], ["O", 0.37, 0.6735, 0.7895], ["O", 0.0236, 0.5144, 0.8159], ["O", 0.321, 0.9064, 0.276], ["O", 0.4293, 0.1373, 0.3351], ["Mg", 0.1905, 0.4195, 0.4729], ["O", 0.8023, 0.7511, 0.4089], ["O", 0.968, 0.0541, 0.6951], ["O", 0.5969, 0.1284, 0.4071], ["Mg", 0.2902, 0.0755, 0.5887], ["O", 0.1079, 0.1464, 0.9076], ["Mg", 0.2051, 0.1224, 0.468], ["Mg", 0.5932, 0.3957, 0.7599], ["O", 0.5146, 0.497, 0.8037], ["O", 0.8709, 0.0187, 0.5826], ["Mg", 0.2823, 0.8832, 0.4625], ["Mg", 0.8251, 0.9243, 0.3887], ["Mg", 0.6263, 0.895, 0.4819], ["O", 0.0259, 0.5477, 0.3022], ["Mg", 0.5261, 0.3972, 0.3149], ["Ga", 0.9629, 0.4528, 0.3617], ["O", 0.2363, 0.4457, 0.2388], ["Mg", 0.7979, 0.4168, 0.5461], ["H", 0.2677, 0.4756, 0.205], ["H", 0.4356, 0.3184, 0.2211], ["H", 0.5649, 0.766, 0.2128], ["H", 0.8291, 0.3475, 0.2069], ["H", 0.0243, 0.538, 0.8508], ["H", 0.9912, 0.7527, 0.8427], ["H", 0.5319, 0.4832, 0.8382], ["H", 0.0494, 0.0505, 0.9118]]}, "definitions": "The barrier for holes is the channel's valence edge less the insulator's, and that for electrons is the insulator's conduction edge less the channel's. By our own rule, the glass's valence edge passes over one filled level for every 20 anions, which in oxides usually puts it 0.2 to 0.7 eV under the highest, and with nitrogen can put it further. Its conduction edge passes over up to as many empty levels that are spread over fewer than ten atoms.", "run_times": ["r²SCAN and HSE06 on the channel in our DFT code, 2 runs (3 to 12 atoms): 24 to 45 s each on 16 vCPUs (AMD EPYC, Intel Xeon).", "melt, quench and vibrations of the glass with PET-MAD, 6 runs (126 atoms): 2,726 to 3,379 s each on 4 vCPUs (AMD EPYC).", "r²SCAN relaxation of the glass in our DFT code, 6 runs (126 atoms): 96 to 227 s each on 16 vCPUs (AMD EPYC).", "levels of the glass in our DFT code, once with HSE06 and twice with dielectric-dependent PBE0, 6 runs (126 atoms): 321 to 551 s each on 16 vCPUs (AMD EPYC).", "melt and quench of the film with PET-MAD, 16 runs (159 atoms): 1,903 to 3,832 s each on 4 vCPUs (AMD EPYC).", "relaxation of the sheet on the film with PET-MAD and D3, 16 runs (195 atoms): 452 to 760 s each on 4 vCPUs (AMD EPYC).", "r²SCAN+rVV10 relaxation of the stack in our DFT code, 16 runs (195 atoms): 82 to 324 s each on 16 vCPUs (AMD EPYC, Intel Xeon)."]}